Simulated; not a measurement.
{"formula": "AgSbS3", "space_group": "R-3", "property": "band gap under pressure", "method": {"name": "r²SCAN+rVV10, from cells of slightly less and more volume with the shape and atoms relaxed, at 0 K", "program": "dft", "known_error": "In our tests of r²SCAN on nine mostly stiff crystals without moments, the gap's dE/d ln V was on average 1.0 eV from the measured one and its dE/dP 7 meV per GPa, though a soft crystal's error per GPa can be many times that."}, "notes": ["Its molecules, chains or layers are only weakly bound to one another, so the modulus, and any slope per GPa, is rough.", "The slopes leave out spin–orbit coupling, which can change them.", "The remaining notes are on the crystal's structure and ground state.", "r²SCAN+rVV10 puts Cu's and Ag's filled d levels too high, so such a compound's gap is typically 0.6 to 1.1 eV too narrow, and can close."], "caution": "Some of these results are doubtful; see the notes after them.", "structure": {"cell": {"a": 6.477, "c": 18.053}, "sites": [["Ag", "6c", 0, 0, 0.0841], ["Sb", "6c", 0, 0, 0.3351], ["S", "18f", 0.0049, 0.3783, 0.9164]], "relaxed_in": "r²SCAN+rVV10", "starting_structure": "a calculated one from the Alexandria database"}, "values": {"gap_slope_with_pressure_meV_per_GPa": 20.3, "gap_slope_with_log_volume_eV": -0.73, "least_direct_gap_slope_with_log_volume_eV": -1.37, "hydrostatic_bulk_modulus_GPa": 36.1}, "ground_state": {"method": "r²SCAN+rVV10", "program": "dft", "energy_above_hull_meV_per_atom": 37, "band_gap_eV": 0.5, "band_gap_with_spin_orbit_eV": 0.49, "magnetic_order": "none"}, "notes_on_the_results": {"notes": ["With 2% less and more volume (steps of 0.02 in ln V), and the shape and atoms relaxed, the pressure changes by +0.80 and −0.65 GPa, which is a bulk modulus of 36.1 GPa. Each 1% of volume changes a by 0.12% and c by 0.77%.", "The r²SCAN+rVV10 gap changes by +16 meV when squeezed and by −13 meV when stretched, so dE/d ln V is −0.73 eV and dE/dP is 20.3 meV per GPa.", "The least direct gap changes by +30 meV when squeezed and by −25 meV when stretched, so its dE/d ln V is −1.37 eV and its dE/dP is 37.9 meV per GPa.", "A slope of under 1 eV in the volume is within the method's error, so even its sign is unsure."]}, "run_times": {"this_property": ["r²SCAN+rVV10 relaxation in a fixed cell, 5 runs (10 atoms, 200 k-points): from 8 s (2 steps) to 13 s (4 steps) on 16 vCPUs (AMD EPYC), summing to 50 s.", "r²SCAN+rVV10 single point with band energies, 3 runs (10 atoms, 100 k-points, bands at 39 k-points): 12 to 14 s each on 4 vCPUs (AMD EPYC), summing to 40 s.", "Together these used 16 vCPU-minutes."]}}